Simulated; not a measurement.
{"formula": "Cs2CO3", "space_group": "P2_1/c", "property": "electronic permittivity and Born charges", "method": {"name": "HSE06 perturbation theory, with the ions held, on the structure from r²SCAN", "program": "dft", "known_error": "In our tests of HSE06 on 19 crystals without moments, the electronic permittivity was typically 2% from the measured one, and at worst 35% too low."}, "notes": ["The indices and the reflectance, at normal incidence, hold well below the gap and above the vibrations, and the polarisability is by Clausius and Mossotti's relation. A single permittivity is a mean over directions, and the single index and the reflectance follow from the mean electronic permittivity. The principal indices are listed lowest first, and the birefringence is their spread.", "Tensors have x along a and y in the plane of a and b, and a Born tensor is that of the atom at its site's listed position, with a row for each direction of the field. An element's sites are numbered in the structure's order.", "The structure's stability wasn't tested in HSE06.", "The remaining notes are on the crystal's structure and ground state.", "The gap in r²SCAN is typically 20 to 30% too narrow, by our tests."], "structure": {"cell": {"a": 6.105, "b": 10.106, "c": 8.301, "beta": 97.15}, "sites": [["Cs", "4e", 0.2453, 0.1976, 0.4857], ["Cs", "4e", 0.2528, 0.5886, 0.3324], ["C", "4e", 0.2675, 0.5708, 0.7389], ["O", "4e", 0.1331, 0.606, 0.8395], ["O", "4e", 0.2458, 0.044, 0.1688], ["O", "4e", 0.4252, 0.6487, 0.7073]], "relaxed_in": "r²SCAN", "starting_structure": "a calculated one from the Materials Project"}, "values": {"electronic_permittivity": 2.47, "refractive_index": 1.57, "principal_refractive_indices": [1.531, 1.587, 1.599], "birefringence": 0.068, "reflectance_below_the_gap": 0.05, "electronic_polarisability_Å3_per_formula_unit": 9.99, "electronic_permittivity_tensor": [[2.5, 0, -0.09], [0, 2.52, 0], [-0.09, 0, 2.4]], "born_charges_e": [{"site": "Cs1", "mean": 1.4, "tensor": [[1.33, 0.15, -0.06], [0.14, 1.41, 0.13], [-0.09, 0.16, 1.45]]}, {"site": "Cs2", "mean": 1.32, "tensor": [[1.43, 0, 0.05], [0.02, 1.33, -0.08], [0.05, -0.11, 1.19]]}, {"site": "C", "mean": 2.05, "tensor": [[2.32, 0.58, -1.22], [0.6, 2.53, 0.89], [-1.12, 0.81, 1.29]]}, {"site": "O1", "mean": -1.56, "tensor": [[-1.88, 0.23, 0.8], [0.21, -1.35, -0.35], [0.75, -0.32, -1.45]]}, {"site": "O2", "mean": -1.61, "tensor": [[-1.24, 0.07, 0.14], [0.12, -2.24, 0.56], [0.11, 0.53, -1.36]]}, {"site": "O3", "mean": -1.59, "tensor": [[-1.96, -0.65, 0.3], [-0.63, -1.68, -0.02], [0.31, 0.03, -1.12]]}]}, "ground_state": {"method": "r²SCAN", "program": "dft", "energy_above_hull_meV_per_atom": 0, "magnetic_order": "none"}, "run_times": {"this_property": ["HSE06 single point (24 atoms, 6 k-points): 14 s on 16 vCPUs (AMD EPYC).", "HSE06 DFPT permittivity and Born charges with their ground state (24 atoms, 6 k-points, further k-points of its own for the field's response): 77 s on 16 vCPUs (AMD EPYC).", "Together these used 24 vCPU-minutes."]}}